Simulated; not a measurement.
{"formula": "FeRh2Cu", "space_group": "Fm-3m", "property": "relaxed structure and formation energy", "method": {"name": "r²SCAN", "program": "dft", "known_error": "On magnetic metals in our tests, it missed measured formation enthalpies by 0.08 eV per atom and volumes by 2% on average. Its competing phases and elements may have used any of our builds. Put on one zero, their energies agreed within 0.13 meV per atom in nine of ten, but about one magnetic run in fifty ended in another state."}, "notes": ["A learned potential took the relaxation's first steps, and DFT finished it. No distortion of lower symmetry was looked for, except any that an order of spins or orbitals brings, so the crystal may be unstable against one.", "The hull is built from a list of measured and predicted phases of these elements, in the same method. Most of those were relaxed by a learned potential and then loosely by DFT, which in a few left the potential's cell as it was.", "In our tests the cohesive energies of 22 transition metals missed by 0.4 eV per atom on average, and a compound carries its elements' errors in proportion.", "The states at the Fermi level are averaged over about 0.1 eV.", "The formation energy is relative to ferromagnetic bcc Fe, fcc Rh and fcc Cu.", "Our list of phases has no other structure of this formula, so none was compared.", "r²SCAN puts the magnetic metals Cr, Fe and Co too low in energy beside many of their compounds, so one that has been made can seem unstable, most of all where that element is among its competing phases. In our tests, the formation energies of CoSb, Co₂P, Zr₂Co, HfCo₂, FeGe, FeSi and Cr₃Si lay about 0.1 to 0.2 eV per atom above measured ones, but those of Pt's alloys with Cr or Fe (CrPt₃, FePt, FePt₃ and Fe₃Pt) lay about as far below.", "The calculation leaves out spin–orbit coupling, which is strong on Rh, and can change or remove the moments, and with them the order and any gap.", "r²SCAN can give a metal moments that are too large, or that the real one lacks, and can choose the wrong order."], "caution": "Some of these results are doubtful; see the notes after them.", "values": {"formation_energy_eV_per_atom": -0.085, "energy_above_hull_meV_per_atom": 53, "cohesive_energy_eV_per_atom": 4.94, "band_gap_eV": 0.0, "states_at_fermi_level_per_eV_per_atom": 0.74, "unenhanced_sommerfeld_coefficient_mJ_per_K2_per_mol_of_atoms": 1.75, "density_g_per_cm3": 10.41, "volume_Å3_per_atom": 12.97, "magnetic_order": "antiferromagnetic", "kind_of_order_is_decided_in_this_method": true, "net_moment_μB_per_formula_unit": 0.0, "dimensions_of_bonding": 3, "is_polar": false, "nearest_neighbours_Å": {"Fe–Rh": 2.56, "Rh–Cu": 2.56}, "neighbours": {"Fe": "8 Rh at 2.56 Å and 6 Cu at 2.96 Å", "Rh": "4 Fe at 2.56 Å, 4 Cu at 2.56 Å and 6 Rh at 2.96 Å", "Cu": "8 Rh at 2.56 Å and 6 Fe at 2.96 Å"}, "lowest_mixture_of_other_formulas": [{"formula": "Fe3Rh4Cu", "space_group": "R-3m", "share_of_atoms": 0.667, "formation_energy_eV_per_atom": -0.207, "structure_is_by_analogy": true}, {"formula": "Cu", "share_of_atoms": 0.167}, {"formula": "Rh", "share_of_atoms": 0.167}], "energy_above_that_mixture_meV_per_atom": 53}, "structure": {"cell": {"a": 5.921}, "sites": [["Fe", "4a", 0, 0, 0], ["Rh", "8c", 0.25, 0.25, 0.25], ["Cu", "4b", 0.5, 0.5, 0.5]], "relaxed_in": "r²SCAN", "before_relaxation": {"source": "a calculated one from the Alexandria database", "space_group": "Fm-3m", "cell": {"a": 5.97}, "sites": [["Fe", "4a", 0, 0, 0], ["Rh", "8c", 0.25, 0.25, 0.25], ["Cu", "4b", 0.5, 0.5, 0.5]]}}, "notes_on_the_results": {"notes": ["In its magnetic order, a distortion shifts atoms by up to 0.03 Å, which is averaged out in the structure that is given."]}, "run_times": {"relaxation_and_ground_state": ["The learned potential PET-OMat, first guess at the structure, which DFT may not use (4 atoms): 8 s on 4 vCPUs (AMD EPYC).", "r²SCAN single point, 7 runs: from 5 s (4 atoms, 6×6×6 k-mesh, spin-polarised) to 29 s (8 atoms, 864 k-points, spin-polarised) on 4 vCPUs (AMD EPYC), summing to 88 s.", "r²SCAN single point, 4 runs (16 atoms, spin-polarised): from 10 s (256 k-points, light settings) to 38 s (1,024 k-points) on 16 vCPUs (AMD EPYC), summing to 71 s.", "r²SCAN relaxation (4 atoms, 9×9×9 k-mesh, spin-polarised, 4 steps): 8 s on 4 vCPUs (AMD EPYC).", "r²SCAN relaxation, 3 runs (spin-polarised): from 9 s (4 atoms, 16×16×16 k-mesh, 4 steps) to 29 s (16 atoms, 196 k-points, 5 steps) on 16 vCPUs (AMD EPYC), summing to 52 s.", "r²SCAN single point with band energies (16 atoms, 1,024 k-points, bands at 111 k-points, spin-polarised): 51 s on 16 vCPUs (AMD EPYC).", "Together these used 53 vCPU-minutes."]}}